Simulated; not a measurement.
{"property": "binding of a point defect to a dislocation", "host": "BAs", "host_structure": "zinc-blende", "dislocation": "90° Shockley partial", "burgers_vector": "1/6⟨112⟩, 1.95 Å long", "line": "⟨110⟩", "glide_plane": "{111}", "core": "As core", "form": "glide set, with the double-period reconstruction", "defect": "interstitial O", "series": ["Interstitials at the 90° Shockley partial (As core; double period) in BAs, by defect", "Interstitial O at the dislocations of BAs, by dislocation"], "definition": "The defect's energy in the perfect crystal less that at its best place found at the core, each over the same cell without it, so that a positive value means attraction. The defect is defined by the atoms added and removed, and may take any shape. The main value has the Fermi level 15% of the way up each method's own gap, which is about as near to the middle as the clean cores stay neutral in both r²SCAN and HSE06, and on each side the charge that HSE06 makes stable there, among those found. The cores' own bands keep their filling.", "cell": "A periodic cell of 576 atoms, 13.5 Å long along the line, has two straight dislocations of opposite sign, joined by a ribbon of intrinsic stacking fault. Each lies 17 Å from the nearest other, and the cell was strained to cancel its mean stress, except along the line. The two cores are chemically unlike, and can carry opposite charges, which shifts each one's electrostatic potential. One dislocation takes the defect.", "method": "Plane-wave PAW DFT in our DFT code, at 0 K, with no vibrations or spin–orbit coupling. Every run has a cutoff of 330 eV (the middle of its fade, and below the program's default for many elements), with our DFT code's larger frozen core for As, and Gaussian smearing of 0.01 eV. r²SCAN relaxed the structures, at its own lattice. The values in HSE06 and a dielectric-dependent r²SCAN hybrid (10.7% exact exchange, which is 1/ε∞ in r²SCAN) are single points on those. Each supercell's energy follows our DFT code's search for lower electronic states, magnetic ones included. The reference is a perfect supercell of 576 atoms with the same length along the line. Forces are under 0.02 eV/Å, at the k-point (¼, ¼, ¼). Charged cells have Kumagai and Oba's correction, with r²SCAN's static permittivity (a mean of 9.4), and the two cells are aligned by the potential at the atoms farthest from the cores. A charge counts only where our own test finds its carriers bound to the defect, and not spread through the cell or along a core. A carrier that only a hybrid's own relaxation would trap is missed.", "search": "At the core the learned potential PET-MAD made 96 relaxations, from unlike hollows and other places and from random leaps. At each charge of the main search another learned potential relaxed 76 starts. In 216 more in all, the interstitial had changed places with a near atom. DFT relaxed 18 structures: the lowest of those, and at other charges its own lowest and some with a bond opened. The perfect crystal was searched likewise, with 3 in DFT.", "known_errors": "This kind of calculation missed its small check against measurements. In Si, r²SCAN binds neutral O 44% and neutral B 90% more strongly than measured, and neutral Au 53% more weakly, though measurements average over sites. A weaker check of sites, mostly against images of nitride alloys, passed with 9 of 10: in eight cases in GaN, AlN and diamond (four from one experiment) r²SCAN puts the solute on the observed side of the core, as its size alone would, and in GaN it picks the dislocation that gathers more Al, but not the one that gathers more Mg. Binding energies in other hosts, and the charge levels, are unchecked. In 15 repeats, a cell with 1.8 times the atoms changed r²SCAN's binding by 0.025 eV (3%) on average, and by up to 0.08 eV (20%) for a charged dopant in GaAs. In 5, a longer line changed it by 0.016 eV (1%) on average. In 29 random cases, two searches from different seeds, one twice as wide and neither with exchanges of atoms, gave main values within 0.05 eV in 25. For a vacancy and an interstitial in SiC they differed by 0.6 and 0.7 eV (19 and 66%). In 6 cases the energy at some charge differed by over 0.1 eV, so the other charges and the levels are less sure. On 67 bindings in 14 semiconductors, r²SCAN in VASP differed by 0.024 eV (2%) on average, and at most by 0.18 eV (43%), for Cu in InP. That leaves out five in which VASP ended in another spin state, and those in which it gave no value. In 58 tests of r²SCAN, PBEsol and RPBE on small cells, these settings gave forces within 0.5% of those at 600 eV with the default cores.", "doubts": ["Some of these results are doubtful; see the notes after them."], "charge": {"at_the_core": 0, "in_the_perfect_crystal": 0}, "binding_energy_eV": {"r²SCAN": 2.16, "HSE06": 2.17, "dielectric-dependent r²SCAN hybrid": 2.2}, "by_charge": {"+2": {"r²SCAN at the core": "leaves holes in a band", "r²SCAN in the perfect crystal": "not calculated"}, "0": {"r²SCAN at the core": "1 B + 1 As at 1.41–1.76 Å, 0.0 μB", "r²SCAN in the perfect crystal": "1 B + 1 As at 1.38–1.72 Å, 0.0 μB", "binding_eV": {"r²SCAN": 2.16, "HSE06": 2.17}}, "−1": {"r²SCAN at the core": "1 B + 1 As at 1.41–1.76 Å, 1.0 μB, but not stable while the clean core is neutral, so the core itself may hold these carriers", "r²SCAN in the perfect crystal": "not calculated"}, "−2": {"r²SCAN at the core": "1 B + 1 As at 1.41–1.76 Å, 0.0 μB, but not stable while the clean core is neutral, so the core itself may hold these carriers", "r²SCAN in the perfect crystal": "leaves electrons in a band"}, "−3": {"r²SCAN at the core": "1 B + 1 As at 1.40–1.75 Å, 1.0 μB, but not stable while the clean core is neutral, so the core itself may hold these carriers", "r²SCAN in the perfect crystal": "not calculated"}}, "charge_levels": {"about": "Transitions between the charges that count, in eV above the perfect crystal's valence edge, so with no shallow, hydrogen-like ones. HSE06 has only the charges that r²SCAN makes stable, or nearly so, in or near its gap, at the core or in the crystal. The core's are given only within the window in which the clean core stays neutral, as judged by the clean array's bands and by opening a bond to trap two carriers. Here it's narrowed by a deeper trap, which separate runs found by relaxing a guest's charged form without the guest.", "r²SCAN": {"crystal's_gap": 1.4, "in_the_perfect_crystal": "none found", "window": [0.11, 0.23], "at_the_core": "none found", "binding_eV_with_the_Fermi_level_at_the_window's_ends": [2.16, 2.16]}, "HSE06": {"crystal's_gap": 1.84, "in_the_perfect_crystal": "none found", "window": [0.13, 0.6], "at_the_core": "none found", "binding_eV_with_the_Fermi_level_at_the_window's_ends": [2.17, 2.17]}}, "by_place": {"about": "r²SCAN's binding at each unlike place that it relaxed, with the charge 0 there and in the perfect crystal.", "columns": ["x from the core's middle (Å)", "y", "the clean site's volume (% over the crystal's)", "nearest atoms", "binding (eV)"], "rows": [[1.4, 1.8, 6.2, "1 B + 1 As at 1.41–1.76 Å", 2.16], [-1.6, 1.9, 5.1, "1 B + 1 As at 1.40–1.76 Å", 1.87], [-0.7, 1.9, 6.8, "1 B + 1 As at 1.40–1.76 Å", 1.38], [2.4, -0.3, 4.3, "1 B + 1 As at 1.44–1.73 Å", 1.22]]}, "structures_in_r²SCAN": {"about": "Of the main states. Atoms are given in Å from the guest, with z along the line, and at the core y normal to {111}. The crystal's nearest neighbours are 2.07 Å apart. An interstitial's clean site is the six nearest atoms of the clean cell. A Löwdin charge depends on its basis, and suits only a comparison of the two places.", "clean_core": {"period_ang": 6.77, "in_6.77_ang_of_line": {"rings_of_3_4_5_or_7_atoms": {"5": 4, "7": 8}, "atoms_without_their_four_usual_neighbours": {"As bonded to 1 As and 3 B": 4}}, "shortest_and_longest_bonds_ang": {"B–As": [2.02, 2.24], "As–As": [2.54, 2.55]}, "least_and_greatest_bond_angle_deg": [94, 134]}, "at_the_core": {"ang_from_the_core's_middle": 2.3, "side": "away from the extra half-plane (stretched)", "clean_site's_Voronoi_volume_percent_over_the_crystal's": 6.2, "nearest_atoms": "1 B + 1 As at 1.41–1.76 Å", "host_atoms_that_moved_over_0.3_bonds": 0, "Lowdin_charge_e": -0.6, "moment_added_to_the_cell_muB": 0.0, "atoms": ["O 0.00 0.00 0.00", "B 1.09 0.90 0.05", "As -1.75 0.11 0.15", "As 2.13 0.32 -1.66", "As 2.08 0.32 1.78", "B -2.00 -1.90 0.30", "B -2.32 0.92 -1.63", "As 1.46 -2.61 -0.07", "As -0.83 -2.66 -1.20", "B -2.30 0.92 1.90", "As 0.84 3.03 0.06", "B 2.24 -1.76 1.70", "As -1.03 0.26 -3.20", "B 2.40 -1.77 -1.67", "B 0.96 1.00 -3.28", "B -0.50 -1.78 -3.06", "As -1.03 0.26 3.52", "B 0.96 1.00 3.45"]}, "in_the_perfect_crystal": {"nearest_atoms": "1 B + 1 As at 1.38–1.72 Å", "host_atoms_that_moved_over_0.3_bonds": 0, "Lowdin_charge_e": -0.59, "moment_added_to_the_cell_muB": 0.0, "relaxation_volume_from_the_cell's_pressure_ang3": 12.5, "atoms": ["O 0.00 0.00 0.00", "B 1.13 0.66 -0.42", "As -1.62 -0.27 -0.49", "As 2.03 -0.07 1.28", "B -1.29 -2.28 -0.50", "B -2.30 0.56 1.24", "As 0.89 2.70 -0.49", "As 1.87 -0.08 -2.20", "B 1.82 -2.14 1.20", "B 0.85 0.59 2.87", "As -0.18 -2.82 1.18", "As -1.14 -0.11 2.85", "B -2.19 0.59 -2.23", "B 1.79 -2.16 -2.16", "B -0.15 3.33 1.20", "As -0.19 -2.85 -2.17", "As -2.13 2.63 1.19"]}}, "notes_on_the_results": {"doubts": ["With the guest taken out again, the dislocation relaxed up to 0.07 eV below the clean cell in r²SCAN. In every method such a fall is taken off the binding of each state whose core has changed in that way, which the main one's hasn't. A state that is only about halfway there is unsure by the whole fall, and a level includes any difference between its two charges' falls."]}, "run_times": ["r²SCAN relaxation of the host alone in the dipole's cell, with a search for lower electronic states, in our DFT code (576 atoms): 20 s on one H100.", "a search of a defect's sites and shapes, with the learned potential PET-MAD, 2 runs (576 atoms): 495 to 791 s each on 16 vCPUs (AMD EPYC).", "r²SCAN relaxation of the defect in the dipole's cell, with a search for lower electronic states, in our DFT code, 18 runs (577 atoms): 21 to 57 s each on one H100.", "relaxations with a learned potential, and not DFT, 13 runs (577 atoms): 7 to 32 s each on one shared H100.", "r²SCAN relaxation of the host after the guest has left, in the dipole's cell, with a search for lower electronic states, in our DFT code, 6 runs (576 atoms): 24 to 28 s each on one H100.", "HSE06 single point of the defect in the dipole's cell, with a search for lower electronic states, in our DFT code, 4 runs (577 atoms): 39 to 46 s each on one H100.", "HSE06 single point of the host alone in the dipole's cell, with a search for lower electronic states, in our DFT code (576 atoms): 34 s on one H100.", "r²SCAN relaxation of carriers that the clean core traps, in the dipole's cell, with a search for lower electronic states, in our DFT code, 2 runs (576 atoms): 22 s each on one H100.", "HSE06 single point of carriers that the clean core traps, in the dipole's cell, with a search for lower electronic states, in our DFT code (576 atoms): 34 s on one H100.", "dielectric-dependent r²SCAN hybrid single point of the defect in the dipole's cell, with a search for lower electronic states, in our DFT code (577 atoms): 47 s on one H100.", "dielectric-dependent r²SCAN hybrid single point of the host alone in the dipole's cell, with a search for lower electronic states, in our DFT code (576 atoms): 42 s on one H100.", "r²SCAN relaxation of the host alone in the perfect supercell, with a search for lower electronic states, in our DFT code (576 atoms): 20 s on one H100.", "r²SCAN relaxation of the defect in the perfect supercell, with a search for lower electronic states, in our DFT code, 3 runs (577 atoms): 23 to 26 s each on one H100.", "HSE06 single point of the defect in the perfect supercell, with a search for lower electronic states, in our DFT code (577 atoms): 38 s on one H100.", "HSE06 single point of the host alone in the perfect supercell, with a search for lower electronic states, in our DFT code (576 atoms): 38 s on one H100.", "dielectric-dependent r²SCAN hybrid single point of the defect in the perfect supercell, with a search for lower electronic states, in our DFT code (577 atoms): 47 s on one H100.", "dielectric-dependent r²SCAN hybrid single point of the host alone in the perfect supercell, with a search for lower electronic states, in our DFT code (576 atoms): 47 s on one H100."]}